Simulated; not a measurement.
{"formula": "MnIr6Al5", "space_group": "Cmmm", "property": "Mössbauer parameters", "of": {"nucleus": "193Ir"}, "method": {"name": "r²SCAN", "program": "dft", "known_error": "These runs use the DFT code's usual PAW data, as the ground state did."}, "notes": ["The hyperfine field rests on the calculated magnetic order, leaves out its orbital and dipolar parts, which can be as large, and isn't given as a value. It has hardly been tested at this nucleus, and may be several times off.", "Spin–orbit coupling is left out, which can move the gradients at and beside Ir. In our tests it moved some heavy elements' by next to nothing, and Bi's in Bi₂Se₃ by over half.", "The gradients are those of the magnetic state, whose order, uneven filling of the orbitals or slight distortion can give a site a gradient or an asymmetry that the structure's symmetry forbids.", "The remaining notes are on the crystal's structure and ground state.", "r²SCAN can give a metal moments that are too large, or that the real one lacks, and can choose the wrong order."], "caution": "The crystal's structure or ground state is in some doubt; see the notes after the results.", "values": {"sites": {"Ir1": {"isomer_shift_mm_per_s": -0.41, "quadrupole_splitting_mm_per_s": 0.78, "Vzz_1e21_V_per_m2": 5.02, "asymmetry": 0.14, "Vzz_axis": "along b", "contact_hyperfine_field_T": null}, "Ir2": {"isomer_shift_mm_per_s": -0.49, "quadrupole_splitting_mm_per_s": -0.56, "Vzz_1e21_V_per_m2": -3.45, "asymmetry": 0.55, "Vzz_axis": "along its bonds to Al and Mn", "contact_hyperfine_field_T": null}}, "mean_isomer_shift_mm_per_s": -0.46}, "structure": {"cell": {"a": 4.243, "b": 12.729, "c": 6.007}, "sites": [["Mn", "2a", 0, 0, 0], ["Ir", "4l", 0, 0.5, 0.2553], ["Ir", "8n", 0, 0.1686, 0.2513], ["Al", "2d", 0, 0, 0.5], ["Al", "4i", 0, 0.3355, 0], ["Al", "4j", 0, 0.3332, 0.5]], "relaxed_in": "r²SCAN", "starting_structure": "a calculated one from the Alexandria database"}, "ground_state": {"method": "r²SCAN", "program": "dft", "energy_above_hull_meV_per_atom": 0, "magnetic_order": "ferromagnetic", "kind_of_order_is_decided_in_this_method": false}, "notes_on_the_results": {"notes": ["The parameters are for atoms at rest. Velocities are for the γ ray of 73 keV. The splitting has the sign of eQVzz, for the ground level's tabulated quadrupole moment Q of +751 mb (Stone, IAEA, INDC(NDS)-0833, 2021). A site's number counts its element's sites in the structure's order.", "At Ir1 the calculation gives a contact hyperfine field of −43.0 T, counted as positive along the crystal's net spin moment.", "At Ir2 the calculation gives a contact hyperfine field of −23.9 T, counted as positive along the crystal's net spin moment.", "By Löwdin's projections in the DFT code, Ir1's d orbitals hold 8.20 electrons, and dxy + dx²−y² − (dxz + dyz)/2 − dz² is +0.02, with z along the axis of Vzz; Ir2's d orbitals hold 8.19 electrons, and dxy + dx²−y² − (dxz + dyz)/2 − dz² is −0.01, with z along the axis of Vzz. These counts move charge from anions to cations, so they compare only between sites with like neighbours, and to about 0.03 electron. A positive imbalance makes Vzz more positive, but uneven p orbitals, which aren't counted, often outweigh it.", "The isomer shift is against Ir metal, from the density at the nucleus by a straight line that is fitted to the measured shifts of 7 sites. So few sites make the known error itself unsure, and five of them are complex ions, which we calculated in salts of our own choice.", "The remaining notes are on the crystal's structure and ground state.", "The magnetic order is undecided, since the lowest states are too close to rank with confidence."]}, "run_times": {"this_property": ["r²SCAN single point with electric field gradients (12 atoms, 1,152 k-points, spin-polarised): 44 s on 16 vCPUs (Intel Xeon).", "r²SCAN single point with electric field gradients on a coarser k-mesh as a check (12 atoms, 540 k-points, spin-polarised): 2.3 min on 4 vCPUs (Intel Xeon).", "r²SCAN single point (12 atoms, 576 k-points, spin-polarised): 39 s on 16 vCPUs (AMD EPYC).", "Together these used 31 vCPU-minutes."]}}